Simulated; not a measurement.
{"formula": "CaAgAu2", "space_group": "Cmcm", "property": "Bader charges", "method": {"name": "r²SCAN, with Bader's analysis of the density", "program": "our DFT code", "known_error": "In our tests on over 100 crystals, our DFT code's and VASP's mean charges of an element differed by 0.01 e in the median, and by about 0.3 e at most, in perchlorates, where our DFT code's match a calculation with all the electrons."}, "notes": ["A Bader charge is not an oxidation state: in a salt it's usually smaller, and in an alloy it also counts how the atoms share the space.", "Our own script averages the atoms' charges, and gives any maximum of the density on a bond between two like atoms of a non-metal or metalloid to those atoms.", "Electrons between the atoms, as in an electride, count as an atom's unless the density has a maximum there.", "The values leave out spin–orbit coupling."], "values": {"mean_charges_e": {"Ca": 1.42, "Ag": -0.01, "Au": -0.7}, "mean_basin_volumes_Å3": {"Ca": 12.3, "Ag": 19.4, "Au": 24.6}}, "structure": {"cell": {"a": 6.794, "b": 7.477, "c": 6.376}, "sites": [["Ca", "4c", 0, 0.2152, 0.25], ["Ag", "4c", 0, 0.7805, 0.25], ["Au", "8e", 0.2871, 0, 0]], "relaxed_in": "r²SCAN", "starting_structure": "a calculated one from the Alexandria database"}, "ground_state": {"method": "r²SCAN", "program": "our DFT code", "energy_above_hull_meV_per_atom": 61, "magnetic_order": "none"}, "run_times": {"this_property": ["Our DFT code, r²SCAN single point with Bader charges (8 atoms, 600 k-points): 57 s on 4 vCPUs (Intel Xeon)."]}}